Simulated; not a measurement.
{"formula": "Y4CuGe8", "space_group": "Pmm2", "property": "relaxed structure and formation energy", "method": {"name": "r²SCAN", "program": "dft", "known_error": "On alloys and other crystals with few anions or none in our tests, it missed measured formation enthalpies by 0.05 eV per atom and volumes by 1.5% on average. Its competing phases and elements may have used any of our builds. Put on one zero, their energies agreed within 0.13 meV per atom in nine of ten, but about one magnetic run in fifty ended in another state."}, "notes": ["A learned potential took the relaxation's first steps, and DFT finished it. No distortion of lower symmetry was looked for, except any that an order of spins or orbitals brings, so the crystal may be unstable against one.", "The hull is built from a list of measured and predicted phases of these elements, in the same method. Most of those were relaxed by a learned potential and then loosely by DFT, which in a few left the potential's cell as it was.", "In our tests the cohesive energies of 22 transition metals missed by 0.4 eV per atom on average, and a compound carries its elements' errors in proportion.", "The states at the Fermi level are averaged over about 0.1 eV.", "A label such as Y1 counts that element's sites, in the structure's order.", "The formation energy is relative to hcp Y (ferromagnetic in r²SCAN, unlike the real metal; the moments lower that metal by about 40 meV per Y atom), fcc Cu and diamond Ge.", "Our list of phases has no other structure of this formula, so none was compared."], "structure": {"cell": {"a": 3.926, "b": 4.036, "c": 16.796}, "sites": [["Y", "1a", 0, 0, 0], ["Y", "1b", 0, 0.5, 0.4909], ["Y", "1c", 0.5, 0, 0.2108], ["Y", "1d", 0.5, 0.5, 0.7036], ["Cu", "1a", 0, 0, 0.7775], ["Ge", "1a", 0, 0, 0.3549], ["Ge", "1a", 0, 0, 0.6378], ["Ge", "1b", 0, 0.5, 0.1545], ["Ge", "1b", 0, 0.5, 0.8618], ["Ge", "1c", 0.5, 0, 0.5465], ["Ge", "1c", 0.5, 0, 0.8613], ["Ge", "1d", 0.5, 0.5, 0.0605], ["Ge", "1d", 0.5, 0.5, 0.3473]], "relaxed_in": "r²SCAN", "before_relaxation": {"source": "a calculated one from the Alexandria database", "space_group": "Pmm2", "cell": {"a": 3.973, "b": 4.082, "c": 16.612}, "sites": [["Y", "1a", 0, 0, 0], ["Y", "1b", 0, 0.5, 0.4882], ["Y", "1c", 0.5, 0, 0.2057], ["Y", "1d", 0.5, 0.5, 0.6991], ["Cu", "1a", 0, 0, 0.7743], ["Ge", "1a", 0, 0, 0.3501], ["Ge", "1a", 0, 0, 0.632], ["Ge", "1b", 0, 0.5, 0.1553], ["Ge", "1b", 0, 0.5, 0.8602], ["Ge", "1c", 0.5, 0, 0.5357], ["Ge", "1c", 0.5, 0, 0.8603], ["Ge", "1d", 0.5, 0.5, 0.056], ["Ge", "1d", 0.5, 0.5, 0.3438]]}}, "values": {"formation_energy_eV_per_atom": -0.639, "energy_above_hull_meV_per_atom": 26, "cohesive_energy_eV_per_atom": 4.59, "band_gap_eV": 0.0, "states_at_fermi_level_per_eV_per_atom": 0.32, "unenhanced_sommerfeld_coefficient_mJ_per_K2_per_mol_of_atoms": 0.76, "density_g_per_cm3": 6.24, "volume_Å3_per_atom": 20.47, "magnetic_order": "none", "dimensions_of_bonding": 3, "is_polar": true, "nearest_neighbours_Å": {"Cu–Ge": 2.35, "Ge–Ge": 2.49, "Y–Ge": 2.97}, "neighbours": {"Y1, Y2 and Y3": "10 Ge at 2.97 to 3.29 Å", "Y4": "10 Ge at 3.02 to 3.33 Å and 4 Cu at 3.08 Å", "Cu": "5 Ge (1 at 2.35, 2 at 2.41 and 2 at 2.46 Å) and 4 Y at 3.08 Å", "Ge1 and Ge8": "4 Ge at 2.82 Å and 4 Y at 3.05 to 3.12 Å", "Ge2": "1 Cu at 2.35 Å, 2 Ge at 2.49 Å and 6 Y (4 at 3.02 and 2 at 3.19 Å)", "Ge3 and Ge7": "2 Ge at 2.52 Å (102° apart) and 6 Y at 2.97 to 3.29 Å", "Ge4 and Ge6": "2 Cu at 2.41 to 2.46 Å (109 to 110° apart), 4 Ge at 2.82 Å and 4 Y at 3.05 to 3.33 Å", "Ge5": "2 Ge at 2.49 Å (104° apart) and 6 Y (4 at 2.97 and 2 at 3.32 Å)"}, "shortest_distances_of_other_pairs_Å": {"Y–Y": 3.93, "Cu–Cu": 3.93}, "lowest_mixture_of_other_formulas": [{"formula": "Y2CuGe6", "space_group": "Cmce", "share_of_atoms": 0.479, "formation_energy_eV_per_atom": -0.504, "structure_is_by_analogy": true}, {"formula": "Y2Ge3", "space_group": "Fmmm", "share_of_atoms": 0.414, "formation_energy_eV_per_atom": -0.826, "structure_is_from": "our own calculations"}, {"formula": "Y3Cu2Ge4", "space_group": "C2/m", "share_of_atoms": 0.106, "formation_energy_eV_per_atom": -0.77, "structure_is_from": "Alexandria"}], "energy_above_that_mixture_meV_per_atom": 26}, "notes_on_the_results": {"notes": ["The relaxed crystal is itself among the listed phases, one built by analogy with a form of Er₄CuGe₈.", "No lower state came from starting with parallel spins."]}, "run_times": {"relaxation_and_ground_state": ["The learned potential PET-MAD, first guess at the structure, which DFT may not use (13 atoms): 11 s on 4 vCPUs (Intel Xeon).", "r²SCAN single point, 2 runs (13 atoms): 19 s (32 k-points, spin-polarised) and 25 s (140 k-points, light settings) on 4 vCPUs (AMD EPYC).", "r²SCAN single point, 3 runs (13 atoms): from 12 s (140 k-points, spin-polarised, light settings) to 18 s (324 k-points) on 16 vCPUs (AMD EPYC), summing to 45 s.", "r²SCAN relaxation, 2 runs (13 atoms, 6 steps): 19 s (160 k-points) and 39 s (324 k-points) on 16 vCPUs (AMD EPYC).", "r²SCAN single point with band energies (13 atoms, 180 k-points, bands at 184 k-points): 62 s on 16 vCPUs (AMD EPYC).", "Together these used 48 vCPU-minutes."]}}